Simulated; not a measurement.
{"formula": "MgHg2S3", "space_group": "Imm2", "property": "point defect", "of": {"defect": "Mg on Hg's site"}, "method": {"name": "r²SCAN+rVV10 supercell at one k-point, searched from several starting structures in PBEsol, corrected for its size, and set against HSE06's band edges", "program": "VASP 6.6.1, with our DFT code for the band edges and the permittivity, and pydefect 0.10.1 for the correction"}, "notes": ["Charges from +2 to −2 were calculated, in a supercell of 48 atoms whose images lie 10.1 Å apart. There, at one mean-value k-point, away from Γ, VASP relaxed 16 defect structures with PBEsol, and then, with r²SCAN+rVV10, the best at each charge that the defect held. A relaxation stops, often at its first step in the second functional, once it is predicted to gain under 4 meV more in the first or 8 meV in the second, and that gain is counted. One that runs out of steps may have up to 50 meV left. The size correction (after Kumagai and Oba) uses a static permittivity of 13.0 to 15.6 by axis.", "An electron that might trap itself beside it wasn't sought. Only the nearest neighbours are listed, so longer bonds may be left out.", "The remaining notes are on the crystal's structure and ground state.", "Without spin–orbit coupling, a narrow gap in r²SCAN+rVV10 of a compound of Sb, Te, Hg or Tl can be too wide as well as too narrow."], "caution": "Some of these results are doubtful; see the notes after them.", "structure": {"cell": {"a": 4.125, "b": 12.313, "c": 5.781}, "sites": [["Mg", "2a", 0, 0, 0], ["Hg", "4d", 0, 0.3348, 0.0057], ["S", "2b", 0, 0.5, 0.2739], ["S", "4d", 0, 0.161, 0.2455]], "relaxed_in": "r²SCAN+rVV10", "starting_structure": "a calculated one from the Alexandria database"}, "values": {"host_band_gap_eV": 1.54, "stable_charges": [0], "transition_levels": [], "formation_energy_with_fermi_level_at_valence_band_top_eV": {"+2": 0.81, "0": 0.01}, "formation_energy_with_fermi_level_in_mid_gap_eV": 0.01, "growth_for_these_energies": {"favours_the_defect": "most", "chemical_potentials_from_elements_at_0_K_eV": {"Mg": -2.92, "Hg": 0.0}, "in_equilibrium_with": ["the phases into which the crystal would decompose, in its place", "solid HgS from the Materials Project", "solid MgS from the Materials Project"]}}, "ground_state": {"method": "r²SCAN+rVV10", "program": "our DFT code", "energy_above_hull_meV_per_atom": 54, "magnetic_order": "none"}, "notes_on_the_results": {"notes": ["Aligned by the mean electrostatic potential, HSE06's valence-band top lies 0.36 eV below r²SCAN+rVV10's, and its conduction-band bottom 0.25 eV above r²SCAN+rVV10's, whose gap is 0.93 eV with the supercell's settings. These values leave out spin–orbit coupling, which narrows the ground state's gap by 0.02 eV. Unless it is said below, a deep level stays put while those edges move, so its depth changes by that edge's shift.", "The defect is neutral at every Fermi level, with no level in the gap. No positive state was found to be stable in the gap (though the crossing (+2/0) lies only 0.40 eV inside the valence band).", "At a charge of 0, it has 4 S at 2.44 Å, where Hg had 4 S at 2.55 Å.", "These energies put the crystal 54 meV per atom above its competing phases of other formulas, so it is taken as level with them, which narrows the chemical potentials' range or fixes them.", "No growth is in equilibrium with so unstable a crystal. Its own atoms' chemical potentials are on average 0.05 eV higher than those that are used, and one element's may be many times that, which would shift the formation energies, but not the levels.", "Another form of this crystal is 1 meV per atom lower, so this one may be unstable to a distortion that this supercell can't hold."], "on_the_method": {"known_error": "This sort of defect wasn't checked systematically, but donors' levels deeper than 0.1 eV were 0.4 eV from measured ones on average, and anion vacancies' 0.6 eV; formation energies were 0.5 eV off for Schottky and Frenkel pairs, nearly all in halides, and a like calculation of neutral oxygen vacancies was 0.8 eV off."}}, "run_times": {"this_property": ["Our DFT code, r²SCAN single point, 2 runs (6 atoms): 4 s (64 k-points) and 12 s (243 k-points) on 4 vCPUs (Intel Xeon 6975P-C).", "Our DFT code, r²SCAN single point with band energies (6 atoms, 144 k-points, bands at 162 k-points): 7 s on 16 vCPUs (AMD EPYC).", "Our DFT code, r²SCAN single point with band energies (6 atoms, 144 k-points, bands at 4 k-points): 7 s on 4 vCPUs (Intel Xeon Platinum 8488C).", "Our DFT code, HSE06 single point (6 atoms, 135 k-points): 48 s on 16 vCPUs (AMD EPYC).", "Our DFT code, r²SCAN single point with band energies (6 atoms, 135 k-points, bands at 4 k-points): 10 s on 4 vCPUs (AMD EPYC).", "Our DFT code, r²SCAN DFPT Γ-point phonons, permittivity and Born charges with their ground state (6 atoms, 144 k-points, 972-point k-mesh for the density and further k-points of its own for the field's response): 58 s on 16 vCPUs (AMD EPYC).", "pydefect, finite-size charge corrections, 14 runs: 2 to 3 s each on 4 vCPUs (AMD EPYC), summing to 37 s.", "Its runs, timed or not, include those on the perfect crystal, and any on an element, but not those behind its hull of competing phases."]}}